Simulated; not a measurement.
{"formula": "Ca5In2Si2", "space_group": "Cmce", "property": "plasma frequency and Fermi velocity", "method": {"name": "r²SCAN", "program": "The DFT code and BoltzTraP2 26.3.1", "known_error": "In our tests on 28 metals, its plasma frequencies missed the measured ones by 13% in the median and were mostly too high, most of all in the magnets Fe and FeSn, at 1.7 and 2.6 times the measured."}, "notes": ["BoltzTraP2 interpolated the bands from 1326 irreducible k-points. The sums over the Fermi surface are at 300 K, without spin–orbit coupling. The plasma frequency is Drude's, unscreened. All electrons are taken to have one mean free path λ, which isn't calculated. Correlations that make electrons heavier are left out."], "structure": {"cell": {"a": 17.171, "b": 7.694, "c": 7.666}, "sites": [["Ca", "4a", 0, 0, 0], ["Ca", "16g", 0.1225, 0.1825, 0.3192], ["In", "8d", 0.2221, 0, 0], ["Si", "8f", 0, 0.1102, 0.6109]], "relaxed_in": "r²SCAN", "starting_structure": "a calculated one from the Alexandria database"}, "values": {"plasma_frequency_eV": 2.13, "rms_fermi_velocity_1e5_m_per_s": 2.82, "resistivity_times_mean_free_path_1e-16_ohm_m2": 36.8, "lowest_plasma_frequency_eV": 1.43, "highest_plasma_frequency_eV": 2.55, "resistivity_times_mean_free_path_along_best_axis_1e-16_ohm_m2": 27.0, "resistivity_times_mean_free_path_along_worst_axis_1e-16_ohm_m2": 64.2}, "ground_state": {"method": "r²SCAN", "program": "dft", "energy_above_hull_meV_per_atom": 75, "magnetic_order": "none"}, "notes_on_the_results": {"notes": ["The plasma frequency is 2.55 eV along c, 2.25 along b and 1.43 along a, with a root mean square of 2.13. On their own k-mesh, these sums have 0.62 states per eV and atom at the Fermi level.", "The resistivity times λ is 27.0 × 10⁻¹⁶ Ω m² along c, 34.6 along b and 64.2 along a, with a harmonic mean of 36.8."]}, "run_times": {"this_property": ["r²SCAN single point with band energies, 9 runs (18 atoms, 90 k-points): from 21 s (bands at 80 k-points) to 1.9 min (bands at 1,326 k-points) on 16 vCPUs, summing to 7.5 min.", "BoltzTraP2, band interpolation and Boltzmann transport, 5 runs (18 atoms, 8 bands): from 3 s (36 irreducible k-points) to 9 s (1,326 irreducible k-points) on 4 vCPUs (Intel Xeon), summing to 23 s.", "Together these used 2.0 vCPU-hours."]}}